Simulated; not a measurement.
{"formula": "Mg3Ir3Zn2B", "space_group": "P-62m", "property": "orbital make-up of the electronic states", "method": {"name": "r²SCAN, with Löwdin's projections of the states", "program": "our DFT code", "known_error": "In our tests on 61 crystals, our DFT code and VASP agreed within 0.05 eV on a centre and 1 point on a share nine times in ten, but another choice of orbitals often changes a share by 10 to 60% of itself, and typically moves a centre by 0.1 eV, or by 0.3 for an early metal's d and 0.7 for a metal's p."}, "notes": ["Our DFT code projects the states on free atoms' orbitals, made orthogonal by Löwdin's method, and our own script averages over energy, so counts and shares are approximate.", "A shell's centre is the mean energy of the middle 80% of its filled states, over all its element's atoms, and its marks are the means around their 10% and 90% points. Its count includes its share of the bonds, so a formally empty shell has one too.", "In our tests against measurement (in arXiv:1505.05245 and arXiv:2007.11150), r²SCAN put the d states of Zn and Cd 1.6 to 3.2 eV too high.", "Energies are from the Fermi level, and states are counted down to −12 eV, or −17 for Zn 3d and B 2p. A shell may have gaps between its marks, so its centre is a mean and needn't be a level. Weight in a distant band can pull a mark far out, and the centre too.", "Densities of states are of both spins, and are converged to about 5%, except beside narrow peaks and in dips. Those at the Fermi level are averaged over about 0.1 eV, so beside a steep edge they take in its tail.", "These states are calculated without spin–orbit coupling, which would split Ir 5d."], "caution": "Some of these results are doubtful; see the notes after them.", "values": {"filled_shells": {"Ir 5d": {"electrons_per_atom": 8.3, "centre_eV": -2.93, "lower_mark_eV": -5.7, "upper_mark_eV": -1.2}, "Zn 3d": {"electrons_per_atom": 10.0, "centre_eV": -7.78, "lower_mark_eV": -8.0, "upper_mark_eV": -7.5}, "B 2p": {"electrons_per_atom": 2.7, "centre_eV": -4.87, "lower_mark_eV": -7.3, "upper_mark_eV": -1.3}}, "states_at_the_fermi_level_per_eV_per_atom": 0.17, "mean_states_per_eV_per_atom_in_ranges_from_the_fermi_level": {"−1.5 to 0 eV": 0.49, "−0.3 to 0 eV": 0.17, "0 to 0.3 eV": 0.19, "0 to 1.5 eV": 0.23}, "shares_at_the_fermi_level_percent": {"Ir 5d": 39, "B 2p": 8, "Zn 3d": 1, "the rest": 52}, "states_at_the_fermi_level_per_eV_per_atom_of_its_element": {"Ir 5d": 0.2, "Zn 3d": 0.004, "B 2p": 0.12}}, "structure": {"cell": {"a": 6.891, "c": 2.986}, "sites": [["Mg", "3f", 0.3813, 0, 0], ["Ir", "3g", 0.7557, 0, 0.5], ["Zn", "2d", "1/3", "2/3", 0.5], ["B", "1a", 0, 0, 0]], "relaxed_in": "r²SCAN", "starting_structure": "a calculated one from the Alexandria database"}, "ground_state": {"method": "r²SCAN", "program": "our DFT code", "energy_above_hull_meV_per_atom": 29, "magnetic_order": "none"}, "notes_on_the_results": {"notes": ["Within 1.5 eV of the Fermi level the density of states, per eV and atom and averaged over about 0.1 eV, is highest (1.06) at −1.35 eV. Within 1.5 eV of the Fermi level it is lowest (0.17) at +0.55 eV.", "The rest of the states lies in shells that aren't named, such as most elements' outer s, or in no orbital, as between the atoms. At the Fermi level it is so large that the named shells are a poor description. Most metals' empty p shells aren't projected on, so their neighbours' counts and shares take in part of that weight."]}, "run_times": {"this_property": ["Our DFT code, r²SCAN single point with density of states (9 atoms, 432 k-points, 2,662-point k-mesh for the density of states): 67 s on 4 vCPUs (AMD EPYC)."]}}